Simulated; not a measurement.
{"formula": "Tl2Y2TiS6", "space_group": "C2/m", "property": "spin–orbit splittings at the band edges", "method": {"name": "r²SCAN with spin–orbit coupling", "program": "dft", "known_error": "In our tests on 11 semiconductors with no atom heavier than tellurium, r²SCAN's split-off energies were typically 5% under the measured ones (in Carrier and Wei, arXiv:cond-mat/0403409), while its gaps are usually too narrow, and its spin splittings have had only one test against measurement (Sakano et al., arXiv:1205.3005)."}, "notes": ["The bands, and so the gap, were made self-consistent with spin–orbit coupling, with no atom moved.", "The crystal has an inversion, which with time reversal keeps every level twofold, so no band's spins are split.", "Coordinates of k are in the reciprocal axes of the conventional cell.", "The remaining notes are on the crystal's structure and ground state.", "Without spin–orbit coupling, a narrow gap in r²SCAN+rVV10 of a compound of Sb, Te, Hg or Tl can be too wide as well as too narrow."], "structure": {"cell": {"a": 6.646, "b": 11.444, "c": 7.747, "beta": 107.27}, "sites": [["Tl", "4g", 0, 0.1718, 0], ["Y", "4h", 0, 0.333, 0.5], ["Ti", "2c", 0, 0, 0.5], ["S", "4i", 0.2358, 0, 0.3049], ["S", "8j", 0.2206, 0.152, 0.6935]], "relaxed_in": "r²SCAN+rVV10", "starting_structure": "a calculated one from the Alexandria database"}, "values": {"r²SCAN_gap_without_the_coupling_eV": 0.92, "r²SCAN_gap_with_the_coupling_eV": 0.9, "valence_top_at": "zone-boundary point k = (0, 0, 0.5)", "conduction_bottom_at": "zone-boundary point k = (0.5, 0.5, 0)", "valence_spin_splitting_meV": 0, "valence_spin_splitting_coefficient_α_eV_Å": 0, "conduction_spin_splitting_meV": 0, "conduction_spin_splitting_coefficient_α_eV_Å": 0}, "ground_state": {"method": "r²SCAN+rVV10", "program": "dft", "energy_above_hull_meV_per_atom": 47, "magnetic_order": "none"}, "notes_on_the_results": {"notes": ["Without the coupling, neither edge is a threefold level that lies clear of the other bands, so no split-off energy is given."]}, "run_times": {"this_property": ["r²SCAN single point, 2 runs (11 atoms): 5 s (32 k-points) and 11 s (180 k-points) on 4 vCPUs.", "r²SCAN single point with band energies (11 atoms, 32 k-points, bands at 84 k-points): 8 s on 16 vCPUs (Intel Xeon).", "r²SCAN single point with band energies (11 atoms, 32 k-points, bands at 51 k-points): 33 s on 4 vCPUs (Intel Xeon).", "r²SCAN+SOC single point with band energies (11 atoms, 32 k-points, with a search for the band edges over many further k-points): 15 s on 16 vCPUs (Intel Xeon).", "Together these used 9.4 vCPU-minutes."]}}